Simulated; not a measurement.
{"formula": "Ta7Nb5", "space_group": "Immm", "property": "relaxed structure and formation energy", "method": {"name": "r²SCAN", "program": "dft", "known_error": "On alloys and other crystals with few anions or none in our tests, it missed measured formation enthalpies by 0.05 eV per atom and volumes by 1.5% on average. Its competing phases and elements may have used any of our builds. Put on one zero, their energies agreed within 0.13 meV per atom in nine of ten, but about one magnetic run in fifty ended in another state."}, "notes": ["A learned potential took the relaxation's first steps, and DFT finished it. No distortion of lower symmetry was looked for, except any that an order of spins or orbitals brings, so the crystal may be unstable against one.", "The values with spin–orbit coupling rest on a further run, with no atom moved. All the others leave it out.", "The hull is built from a list of measured and predicted phases of these elements, in the same method. Most of those were relaxed by a learned potential and then loosely by DFT, which in a few left the potential's cell as it was.", "In our tests the cohesive energies of 22 transition metals missed by 0.4 eV per atom on average, and a compound carries its elements' errors in proportion.", "The states at the Fermi level are averaged over about 0.1 eV.", "A label such as Ta1 counts that element's sites, in the structure's order.", "The formation energy is relative to bcc Ta and bcc Nb."], "values": {"formation_energy_eV_per_atom": 0.004, "energy_above_hull_meV_per_atom": 10, "cohesive_energy_eV_per_atom": 7.32, "band_gap_eV": 0.0, "states_at_fermi_level_per_eV_per_atom": 1.3, "unenhanced_sommerfeld_coefficient_mJ_per_K2_per_mol_of_atoms": 3.07, "density_g_per_cm3": 13.27, "volume_Å3_per_atom": 18.05, "magnetic_order": "none", "formation_energy_with_spin_orbit_eV_per_atom": -0.002, "band_gap_with_spin_orbit_eV": 0.0, "states_at_fermi_level_with_spin_orbit_per_eV_per_atom": 1.29, "dimensions_of_bonding": 3, "is_polar": false, "nearest_neighbours_Å": {"Ta–Nb": 2.84, "Ta–Ta": 2.87}, "neighbours": {"Ta1": "8 Ta at 2.87 Å and 6 Nb (4 at 3.28 and 2 at 3.31 Å)", "Ta2": "6 Nb (2 at 2.84 and 4 at 2.86 Å) and 8 Ta (2 at 2.87 and 6 at 3.29 to 3.33 Å)", "Ta3": "7 Nb (1 at 2.85, 2 at 2.86 and 4 at 2.87 Å) and 7 Ta (1 at 2.87 and 6 at 3.29 to 3.32 Å)", "Nb1": "10 Ta (4 at 2.86, 4 at 2.87 and 2 at 3.31 Å) and 4 Nb at 3.31 Å", "Nb2": "8 Ta (2 at 2.85 and 6 at 2.86 Å) and 6 Nb (4 at 3.31 and 2 at 3.32 Å)", "Nb3": "10 Ta (2 at 2.84, 6 at 2.87 and 2 at 3.28 Å) and 4 Nb (2 at 3.31 and 2 at 3.32 Å)"}, "lowest_mixture_of_other_formulas": [{"formula": "Ta2Nb3", "space_group": "C2/m", "share_of_atoms": 0.694, "formation_energy_eV_per_atom": -0.005, "structure_is_by_analogy": true}, {"formula": "Ta", "space_group": "P-42_1m", "share_of_atoms": 0.306, "formation_energy_eV_per_atom": -0.01, "lies_below_the_elements_reference": true, "structure_is_from": "the Materials Project"}], "energy_above_that_mixture_meV_per_atom": 10}, "structure": {"cell": {"a": 4.672, "b": 6.614, "c": 14.018}, "sites": [["Ta", "2a", 0, 0, 0], ["Ta", "4h", 0, 0.2484, 0.5], ["Ta", "8l", 0, 0.2509, 0.1675], ["Nb", "2d", 0.5, 0, 0.5], ["Nb", "4i", 0, 0, 0.3331], ["Nb", "4j", 0.5, 0, 0.1645]], "relaxed_in": "r²SCAN", "before_relaxation": {"source": "a guess, made by putting other elements into another crystal's structure, and relaxing or resizing it with learned potentials", "space_group": "Immm", "cell": {"a": 4.697, "b": 6.62, "c": 14.056}, "sites": [["Ta", "2a", 0, 0, 0], ["Ta", "4h", 0, 0.2484, 0.5], ["Ta", "8l", 0, 0.2509, 0.1673], ["Nb", "2d", 0.5, 0, 0.5], ["Nb", "4i", 0, 0, 0.3332], ["Nb", "4j", 0.5, 0, 0.1639]]}}, "notes_on_the_results": {"notes": ["Another structure of this formula, one from Alexandria in space group Cmmm, lies 5 meV per atom below the crystal. That structure has a formation energy of −0.002 eV per atom and 18.0 Å³ per atom, and is listed with 12 atoms in its primitive cell. On its own mesh of k-points, that structure's gap is zero in r²SCAN.", "The relaxed crystal is itself among the listed phases, one built by analogy with a form of TaNb₅Mo₆.", "No lower state came from starting with parallel or opposed spins."]}, "run_times": {"relaxation_and_ground_state": ["The learned potential PET-MAD, first guess at the structure, which DFT may not use (12 atoms): 12 s on 4 vCPUs (Intel Xeon).", "r²SCAN single point, 19 runs (12 atoms): from 24 s (48 k-points, spin-polarised) to 50 s (144 k-points, spin-polarised, light settings) on 4 vCPUs (Intel Xeon), summing to 11 min.", "r²SCAN single point (12 atoms, 432 k-points): 15 s on 16 vCPUs (Intel Xeon).", "r²SCAN relaxation (12 atoms, 200 k-points, 5 steps): 14 s on 16 vCPUs (Intel Xeon).", "r²SCAN single point with band energies (12 atoms, 192 k-points, bands at 175 k-points): 16 s on 16 vCPUs (Intel Xeon).", "r²SCAN single point with density of states (12 atoms, 72 k-points, 576-point k-mesh for the density of states): 20 s on 16 vCPUs (Intel Xeon).", "r²SCAN+SOC single point with density of states (12 atoms, 72 k-points, 576-point k-mesh for the density of states): 42 s on 16 vCPUs (Intel Xeon).", "Together these used 72 vCPU-minutes."]}}